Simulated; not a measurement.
{"formula": "Ca2SnGe2", "space_group": "P4/mbm", "property": "vacancy", "of": {"defect": "Ca vacancy", "charge": 0}, "method": {"name": "r²SCAN supercell, relaxed in a fixed cell", "program": "dft", "known_error": "In 25 pure metals the vacancy's energy was 0.3 eV from the measured one on average and up to 1.1 eV off; no alloy or metallic compound was checked, and of magnetic compounds only two oxides, whose O vacancies were 0.3 and 0.9 eV too high."}, "notes": ["It is in a supercell of 60 atoms that repeats every 10.5 Å.", "Its cell was run without spin, so no moment was looked for.", "In the compound the chemical potential of Ca is at most its element's, and wherever it is lower, the vacancy costs less by as much.", "The values leave out spin–orbit coupling."], "values": {"formation_energy_with_its_atom_put_in_its_element_eV": 3.16, "the_same_with_no_atom_moved_eV": 3.25, "element_as": "fcc Ca (space group Fm-3m)", "change_of_net_moment_muB": null}, "structure": {"cell": {"a": 7.414, "c": 4.457}, "sites": [["Ca", "4g", 0.1773, 0.6773, 0], ["Sn", "2b", 0, 0, 0.5], ["Ge", "4h", 0.381, 0.881, 0.5]], "relaxed_in": "r²SCAN", "starting_structure": "a calculated one from the Materials Project"}, "ground_state": {"method": "r²SCAN", "program": "dft", "energy_above_hull_meV_per_atom": 19, "magnetic_order": "none"}, "notes_on_the_results": {"notes": ["Relaxing moves the nearest atoms: 6 Ge by under 0.01 Å; 4 Sn by 0.08 Å inwards.", "A learned potential (PET-OMat) gave DFT its first guess, and found no other low minimum by pushing the atoms around this vacancy."]}, "run_times": {"this_property": ["The learned potential PET-OMat, relaxations of a supercell with a vacancy (59 atoms, 1 defect position): 23 s on 16 vCPUs (Intel Xeon).", "r²SCAN relaxation in a fixed cell, 2 runs (18 k-points, 4 steps): 82 s (60 atoms) and 2.0 min (59 atoms) on 16 vCPUs (Intel Xeon).", "r²SCAN single point, 2 runs (10 atoms): 16 s (108 k-points) and 36 s (576 k-points) on 4 vCPUs (Intel Xeon).", "r²SCAN single point, 2 runs (59 atoms): 38 s (18 k-points) and 2.8 min (96 k-points) on 16 vCPUs (Intel Xeon).", "Together these used 2.0 vCPU-hours.", "Its runs, timed or not, include those on the perfect crystal, but not any shared ones behind its element's energy."]}}